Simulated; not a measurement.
{"formula": "Cs3Y3NpSe8", "space_group": "R-3m", "property": "effective masses", "method": {"name": "r²SCAN+rVV10 without spin–orbit coupling or phonons, as the bare bands' conductivity masses, averaged over each edge's carriers at 300 K", "program": "The DFT code and BoltzTraP2 26.3.1", "known_error": "We have no test on magnets or on bands as narrow as its electrons', whose masses depend strongly on the functional, and whose real carriers often hop as small polarons."}, "notes": ["A carrier's mass is the harmonic mean over directions.", "The distance to the next band is the least at one k-point, among the states within 0.1 eV of the edge.", "A density-of-states mass is that of one band with both spins which would hold as many carriers.", "The moments are held in their order, which a real crystal may have lost at 300 K. Another order, even of nearly the same energy, can halve or double a heavy mass.", "Values are capped at 50 mₑ. A heavier mass is only rough, and the interpolation's noise can make it far too light.", "In reality an actinide's 5f bands are much changed by spin–orbit coupling and by correlation, which are left out, so the figures for any edge that is made of them are only a rough guide.", "Coordinates of k are in the reciprocal axes of the conventional cell.", "The remaining notes are on the crystal's structure and ground state.", "A partly filled 5f shell has several states in r²SCAN, and a calculation can end in one that is up to 0.1 eV per atom above the lowest, with another gap and another ranking of the magnetic orders.", "The ground state's moments on neptunium are the spins alone, without the orbital moments that spin–orbit coupling brings. The real moments on neptunium, and their order, may be quite different, or they may vanish.", "r²SCAN puts the filled 5f levels of neptunium too high and the empty ones too low, so the real gap may be much wider than r²SCAN's.", "With spin–orbit coupling a gap in r²SCAN+rVV10 is usually too narrow, so it needn't be nearer the real one than the gap without.", "r²SCAN+rVV10 can choose the wrong magnetic order, or give one to a crystal that really has none."], "caution": "Some of these results are doubtful; see the notes after them.", "structure": {"cell": {"a": 8.339, "c": 25.317}, "sites": [["Cs", "9d", 0.5, 0, 0.5], ["Y", "9e", 0.5, 0, 0], ["Np", "3a", 0, 0, 0], ["Se", "6c", 0, 0, 0.2716], ["Se", "18h", 0.1649, 0.8351, 0.0614]], "relaxed_in": "r²SCAN+rVV10", "starting_structure": "a calculated one from the Alexandria database"}, "values": {"electron_mass_mₑ": 3.7, "electron_masses_by_direction_mₑ": {"in the ab plane": 2.5, "along c": "over 50"}, "electron_density_of_states_mass_mₑ": 5.6, "effective_density_of_conduction_states_at_300_K_per_cm3": 3.4e+20, "conduction_bottom_at": "zone-boundary point k = (0, 0.5, 1)", "distance_to_the_next_conduction_band_of_its_spin_eV": 0.02, "distance_to_the_conduction_bottom_of_the_other_spin_eV": 0.81, "hole_mass_mₑ": 1.8, "hole_masses_by_direction_mₑ": {"in the ab plane": 1.3, "along c": 8.3}, "hole_density_of_states_mass_mₑ": 1.2, "effective_density_of_valence_states_at_300_K_per_cm3": 3.3e+19, "valence_top_at": "Γ", "distance_to_the_next_valence_band_of_its_spin_eV": 0.05, "distance_to_the_valence_top_of_the_other_spin_eV": 0.19}, "ground_state": {"method": "r²SCAN+rVV10", "program": "dft", "energy_above_hull_meV_per_atom": 1, "magnetic_order": "ferromagnetic"}, "notes_on_the_results": {"notes": ["Electrons, whose edge lies at the zone-boundary point k = (0, 0.5, 1): 2.46 mₑ in the ab plane and 200 along c, with a harmonic mean of 3.67. Their density-of-states mass, that of one band with both spins which would hold as many carriers as all their valleys do, is 5.64 mₑ. At the edge's own wavevector, the next band of its spin lies 0.25 eV higher. Among the states within 0.1 eV of the edge, that vertical distance falls to about 0.02 eV. The other spin's edge lies about 0.81 eV higher.", "HSE06 puts the valence top in the other spin, so the holes' masses may differ from these.", "The gap of these bands, 1.29 eV, is well under HSE06's, 2.24, so their edges may be other states than the real ones, or have other shapes."]}, "run_times": {"this_property": ["r²SCAN+rVV10 single point with band energies, 5 runs (15 atoms, 84 k-points, spin-polarised): from 6.5 min (bands at 39 k-points) to 12 min (bands at 283 k-points) on 16 vCPUs (Intel Xeon), summing to 46 min.", "BoltzTraP2, band interpolation and Boltzmann transport (15 atoms, 13 bands, 552 irreducible k-points): 7 s on 4 vCPUs (AMD EPYC).", "Together these used 12 vCPU-hours."]}}